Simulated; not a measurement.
{"formula": "Mg2Cu2Al", "space_group": "Immm", "property": "plasma frequency and Fermi velocity", "method": {"name": "r²SCAN", "program": "The DFT code and BoltzTraP2 26.3.1", "known_error": "In our tests on 28 metals, its plasma frequencies missed the measured ones by 13% in the median and were mostly too high, most of all in the magnets Fe and FeSn, at 1.7 and 2.6 times the measured."}, "notes": ["BoltzTraP2 interpolated the bands from 1024 irreducible k-points. The sums over the Fermi surface are at 300 K, without spin–orbit coupling. The plasma frequency is Drude's, unscreened. All electrons are taken to have one mean free path λ, which isn't calculated. Correlations that make electrons heavier are left out."], "values": {"plasma_frequency_eV": 6.53, "rms_fermi_velocity_1e5_m_per_s": 9.48, "resistivity_times_mean_free_path_1e-16_ohm_m2": 11.7, "lowest_plasma_frequency_eV": 4.99, "highest_plasma_frequency_eV": 7.79, "resistivity_times_mean_free_path_along_best_axis_1e-16_ohm_m2": 8.71, "resistivity_times_mean_free_path_along_worst_axis_1e-16_ohm_m2": 18.0}, "structure": {"cell": {"a": 4.095, "b": 5.091, "c": 7.767}, "sites": [["Mg", "4i", 0, 0, 0.3065], ["Cu", "4g", 0, 0.26, 0], ["Al", "2b", 0, 0.5, 0.5]], "relaxed_in": "r²SCAN", "starting_structure": "a calculated one from the Alexandria database"}, "ground_state": {"method": "r²SCAN", "program": "dft", "energy_above_hull_meV_per_atom": 64, "magnetic_order": "none"}, "notes_on_the_results": {"notes": ["The plasma frequency is 7.79 eV along a, 6.52 along b and 4.99 along c, with a root mean square of 6.53. On their own k-mesh, these sums have 0.29 states per eV and atom at the Fermi level.", "The resistivity times λ is 8.71 × 10⁻¹⁶ Ω m² along a, 11.7 along b and 18.0 along c, with a harmonic mean of 11.7."]}, "run_times": {"this_property": ["r²SCAN single point with band energies, 4 runs (5 atoms, 576 k-points): from 16 s (bands at 152 k-points) to 20 s (bands at 320 k-points) on 4 vCPUs (AMD EPYC), summing to 72 s.", "r²SCAN single point with band energies (5 atoms, 576 k-points, bands at 1,024 k-points): 9 s on 16 vCPUs (AMD EPYC).", "BoltzTraP2, band interpolation and Boltzmann transport, 3 runs (5 atoms, 4 bands): from 12 s (419 irreducible k-points) to 13 s (152 irreducible k-points) on 4 vCPUs (AMD EPYC), summing to 37 s.", "Together these used 9.7 vCPU-minutes."]}}